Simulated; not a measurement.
{"formula": "Sr2MgMoO6", "space_group": "I4/m", "property": "point defect", "of": {"defect": "Al on Mg's site"}, "method": {"name": "HSE06 supercell at one k-point, with the atoms held where r²SCAN left them after a search in PBEsol, and corrected for its size", "program": "VASP 6.6.1, with our DFT code for the band gap and the permittivities, and pydefect 0.10.1 for the correction"}, "notes": ["Charges from +1 to −1 were calculated, in a supercell of 60 atoms whose images lie 9.6 Å apart. There, at one mean-value k-point, away from Γ, VASP relaxed nine defect structures with PBEsol, and then, with r²SCAN, the best at each charge that the defect held. A relaxation stops, often at its first step in the second functional, once it is predicted to gain under 4 meV more in the first or 8 meV in the second, and that gain is counted. One that runs out of steps may have up to 50 meV left. The size correction (after Kumagai and Oba) uses a static permittivity of 21 to 25 by axis.", "Only the nearest neighbours are listed, so longer bonds may be left out.", "In such a compound of Mo, HSE06's gap may be too wide as well as too narrow, and the levels' depths err with it.", "The remaining notes are on the crystal's structure and ground state.", "A measured crystal that otherwise matches it is reported with a distortion to a lower symmetry, which the calculated one lacks.", "The gap in r²SCAN is typically 20 to 30% too narrow, by our tests."], "caution": "Some of these results are doubtful; see the notes after them.", "structure": {"cell": {"a": 5.559, "c": 7.959}, "sites": [["Sr", "4d", 0, 0.5, 0.25], ["Mg", "2a", 0, 0, 0], ["Mo", "2b", 0, 0, 0.5], ["O", "4e", 0, 0, 0.259], ["O", "8h", 0.2239, 0.2946, 0]], "relaxed_in": "r²SCAN", "starting_structure": "a measured one from the Crystallography Open Database"}, "values": {"host_band_gap_eV": 3.54, "stable_charges": null, "transition_levels": [{"charges": "+1/0", "above_valence_band_eV": null, "below_conduction_band_eV": null}]}, "ground_state": {"method": "r²SCAN", "program": "our DFT code", "energy_above_hull_meV_per_atom": 0, "magnetic_order": "none"}, "notes_on_the_results": {"notes": ["VASP then ran HSE06 on two of the defect's structures and on the perfect cell, with the atoms held. Those are the states that were stable in r²SCAN or might become so, and the hybrid hasn't tested any other charge. The valence-band top is the perfect cell's highest level, moved by r²SCAN's step from its k-point to the true top, and the gap of 3.5 eV is HSE06's by our DFT code.", "The study in r²SCAN has these doubts. An electron traps itself beside it by 0.47 eV, and in the perfect crystal by 0.34 eV, so the defect hardly binds it, and the energy and levels at a charge of 0 aren't counted. The hybrid ran only on its structures, so a level beside a charge of 0 isn't settled here either.", "As the Fermi level rises through the gap, the defect's charge seems to go from +1 to 0. (+1/0) isn't settled: at a charge of 0, the study in r²SCAN, with self-interaction taken out, traps its electron, and the hybrid binds it less than that study does, and by under 0.6 eV if at all, on a structure from that study. It isn't known whether the defect can turn negative.", "Counting from the valence-band top, the study from r²SCAN's energies, in the same gap, has (+1/0) at 3.07 eV. That study's energy at a charge of 0 isn't plain r²SCAN's, whose self-interaction tends to spread a carrier. The trapped electron's energy is taken from its orbital, as calculated in the same structure without that carrier. Not all of that study's levels are settled.", "At a charge of +1, it has 6 O at 1.93 to 1.97 Å, where Mg had 6 O at 2.06 Å.", "With self-interaction taken out, the study in r²SCAN traps an electron 0.48 eV from the conduction-band bottom, at a charge of 0. Methods can differ by half an eV or more on such a carrier, even on one structure.", "At a charge of −1 the extra electrons spread widely from each of the search's usual starting structures that settled in PBEsol, whose conduction band lies too low. So three distorted starting structures were relaxed again at a k-point where that band lies 0.07 eV higher. None gave a settled structure with those electrons localised in the gap. A DX centre isn't ruled out.", "These further numbers aren't settled. A state at a charge of 0 isn't counted, since a carrier is bound less than in r²SCAN with its self-interaction taken out. If it is counted, then by HSE06's own states, at +1 and 0, (+1/0) lies 0.25 eV below the conduction-band bottom.", "No starting structure put a second electron into the first one's distortion, so a state with two may lie lower than any here, which would deepen its level or add one.", "The remaining notes are on the crystal's structure and ground state.", "The crystal's relaxation began in space group P-1 with 10 atoms in the primitive cell, and ended within 0.03 Å of the higher symmetry of space group I4/m."], "on_the_method": {"known_error": "Twenty donors' levels were 0.13 eV from measured ones on average, but the eight deeper than 0.1 eV were 0.3 off and the worst 1.2."}}, "run_times": {"this_property": ["Our DFT code, r²SCAN single point (10 atoms, 4×4×4 k-mesh): 7 s on 4 vCPUs (AMD EPYC).", "Our DFT code, r²SCAN single point (10 atoms, 7×7×7 k-mesh): 10 s on 16 vCPUs (AMD EPYC).", "Our DFT code, HSE06 single point with band energies (10 atoms, 4×4×4 k-mesh, bands at 1 k-point): 35 s on 16 vCPUs (AMD EPYC).", "Our DFT code, r²SCAN single point with band energies (10 atoms, 210 k-points, bands at 4 k-points): 16 s on 4 vCPUs (AMD EPYC).", "Our DFT code, r²SCAN DFPT Γ-point phonons, permittivity and Born charges with their ground state (10 atoms, 5×5×5 k-mesh, further k-points of its own for the field's response): 34 s on 16 vCPUs (AMD EPYC).", "pydefect, finite-size charge corrections, 16 runs: 2 to 3 s each on 4 vCPUs (AMD EPYC), summing to 41 s.", "Its runs, timed or not, include those on the perfect crystal, and the semilocal search for the defect's structures."]}}